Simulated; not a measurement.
{"formula": "(NH4)2CrF5·6H2O", "space_group": "P-3c1", "property": "Bader charges", "method": {"name": "r²SCAN+U+rVV10 (U = 1 eV on Cr), with Bader's analysis of the density", "program": "our DFT code", "known_error": "In our tests on over 100 crystals, our DFT code's and VASP's mean charges of an element differed by 0.01 e in the median, and by about 0.3 e at most, in perchlorates, where our DFT code's match a calculation with all the electrons."}, "notes": ["Sites are numbered by element in the order of the structure's list, and are given only where an element's atoms differ by 0.05 e or more.", "A Bader charge is not an oxidation state: in a salt it's usually smaller, and in an alloy it also counts how the atoms share the space.", "Our own script averages the atoms' charges, and gives any maximum of the density on a bond between two like atoms of a non-metal or metalloid to those atoms.", "The remaining notes are on the crystal's structure and ground state.", "In our tests on oxides, the gap in r²SCAN with a U missed measured ones by 0.5 eV on average, and was about as often too wide as too narrow.", "r²SCAN+U+rVV10 can choose the wrong magnetic order, or give one to a crystal that really has none."], "caution": "The crystal's structure or ground state is in some doubt; see the notes after the results.", "structure": {"cell": {"a": 6.799, "c": 13.342}, "sites": [["N", "4d", "1/3", "2/3", 0.1744], ["H", "4d", "1/3", "2/3", 0.0971], ["H", "12g", 0.115, 0.2564, 0.3452], ["H", "12g", 0.176, 0.4189, 0.9389], ["H", "12g", 0.2059, 0.5109, 0.2003], ["Cr", "2b", 0, 0, 0], ["O", "12g", 0.0744, 0.2631, 0.9116], ["F", "4d", "1/3", "2/3", 0.4701], ["F", "6f", 0.2683, 0, 0.25]], "relaxed_in": "r²SCAN+U+rVV10 (U = 1 eV on Cr)", "starting_structure": "a measured one from the Crystallography Open Database"}, "values": {"mean_charges_e": {"N": -1.25, "H": 0.61, "Cr": 1.97, "O": -1.28, "F": -0.8}, "charges_of_unlike_sites_e": {"H1": 0.52, "H2": 0.67, "H3": 0.67, "H4": 0.52}, "mean_basin_volumes_Å3": {"N": 17.6, "H": 1.8, "Cr": 7.8, "O": 16.9, "F": 16.9}}, "ground_state": {"method": "r²SCAN+U+rVV10", "program": "our DFT code", "energy_above_hull_meV_per_atom": 4, "magnetic_order": "ferromagnetic", "kind_of_order_is_decided_in_this_method": false}, "notes_on_the_results": {"notes": ["The remaining notes are on the crystal's structure and ground state.", "Its volume ends 5% smaller than in the measured structure from which it began. The calculation leaves out thermal and zero-point expansion.", "The crystal's relaxation began in space group C2/c with 68 atoms in the primitive cell, and ended within 0.03 Å of the higher symmetry of space group P-3c1.", "The magnetic order is undecided, since the lowest states are too close to rank with confidence."]}, "run_times": {"this_property": ["Our DFT code, r²SCAN+U+rVV10 single point with Bader charges (68 atoms, 96 k-points, spin-polarised): 81 s on 16 vCPUs (AMD EPYC)."]}}